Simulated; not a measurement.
{"formula": "Co7Pt6", "space_group": "R-3m", "property": "magnetic moments under pressure", "method": {"name": "r²SCAN, from cells of slightly less and more volume with the shape and atoms relaxed, at 0 K", "program": "dft", "known_error": "In our tests of r²SCAN on three strongly magnetic metals, the net moment's fall with pressure was within 12% of the measured one in two of them, but three times too small in YFe₂, and in 29 crystals whose d ln m/d ln V was 1 or more, another meta-GGA found no magnetic order in half, and typically differed by a factor of two in the rest."}, "notes": ["The values leave out spin–orbit coupling.", "The remaining notes are on the crystal's structure and ground state.", "r²SCAN puts the magnetic metals Cr, Fe and Co too low in energy beside many of their compounds, so one that has been made can seem unstable, most of all where that element is among its competing phases.", "r²SCAN can give a metal moments that are too large, or that the real one lacks, and can choose the wrong order."], "caution": "Some of these results are doubtful; see the notes after them.", "structure": {"cell": {"a": 4.753, "c": 26.028}, "sites": [["Co", "3a", 0, 0, 0], ["Co", "18h", 0.1659, 0.8341, 0.7431], ["Pt", "6c", 0, 0, 0.1644], ["Pt", "6c", 0, 0, 0.347], ["Pt", "6c", 0, 0, 0.4512]], "relaxed_in": "r²SCAN", "starting_structure": "a calculated one from the Alexandria database"}, "values": {"log_moment_slope_with_log_volume": 0.32, "hydrostatic_bulk_modulus_GPa": 228}, "ground_state": {"method": "r²SCAN", "program": "dft", "energy_above_hull_meV_per_atom": 39, "magnetic_order": "ferromagnetic"}, "notes_on_the_results": {"notes": ["With 2% less and more volume (steps of 0.02 in ln V), and the shape and atoms relaxed, in the same magnetic order, the pressure changes by +4.80 and −4.31 GPa, which is a bulk modulus of 228 GPa. Each 1% of volume changes a by 0.36% and c by 0.29%.", "The integral of the spin density's size, which is 1.40 μB per atom, changes by −0.64% when squeezed and by +0.63% when stretched, so d ln m/d ln V is 0.32. The net moment changes by −0.070 and +0.071 μB per formula unit.", "Its elastic constants didn't settle whether the structure is mechanically stable, and these results are for it with its symmetry kept."]}, "run_times": {"this_property": ["r²SCAN relaxation in a fixed cell, 5 runs (13 atoms, 578 k-points, spin-polarised): from 14 s (1 step) to 2.1 min (4 steps) on 16 vCPUs, summing to 5.3 min."]}}